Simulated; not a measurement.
{"formula": "ScAg2Zn2", "space_group": "Cm", "property": "relaxed structure and formation energy", "method": {"name": "r²SCAN", "program": "dft", "known_error": "On alloys and other crystals with few anions or none in our tests, it missed measured formation enthalpies by 0.05 eV per atom and volumes by 1.5% on average. Its competing phases and elements may have used any of our builds. Put on one zero, their energies agreed within 0.13 meV per atom in nine of ten, but about one magnetic run in fifty ended in another state."}, "notes": ["A learned potential took the relaxation's first steps, and DFT finished it. No distortion of lower symmetry was looked for, except any that an order of spins or orbitals brings, so the crystal may be unstable against one.", "The hull is built from a list of measured and predicted phases of these elements, in the same method. Most of those were relaxed by a learned potential and then loosely by DFT, which in a few left the potential's cell as it was.", "In our tests the cohesive energies of 22 transition metals missed by 0.4 eV per atom on average, and a compound carries its elements' errors in proportion.", "The states at the Fermi level are averaged over about 0.1 eV.", "A label such as Ag1 counts that element's sites, in the structure's order.", "The formation energy is relative to hcp Sc (ferromagnetic in r²SCAN, unlike the real metal; the moments lower that metal by about 40 meV per Sc atom), fcc Ag and hcp Zn.", "Our list of phases has no other structure of this formula, so none was compared."], "values": {"formation_energy_eV_per_atom": -0.194, "energy_above_hull_meV_per_atom": 67, "cohesive_energy_eV_per_atom": 2.74, "band_gap_eV": 0.0, "states_at_fermi_level_per_eV_per_atom": 0.29, "unenhanced_sommerfeld_coefficient_mJ_per_K2_per_mol_of_atoms": 0.68, "density_g_per_cm3": 7.79, "volume_Å3_per_atom": 16.69, "magnetic_order": "none", "dimensions_of_bonding": 3, "is_polar": true, "nearest_neighbours_Å": {"Ag–Zn": 2.51, "Zn–Zn": 2.57, "Sc–Zn": 2.79}, "neighbours": {"Sc": "7 Zn at 2.79 to 3.14 Å and 7 Ag at 2.90 to 3.13 Å", "Ag1": "6 Zn (3 at 2.76 and 3 at 2.92 Å), 4 Ag (1 at 2.86, 1 at 3.15 and 2 at 3.16 Å) and 4 Sc (1 at 2.92, 1 at 3.12 and 2 at 3.13 Å)", "Ag2": "4 Zn (1 at 2.51 and 3 at 2.69 Å), 4 Ag (1 at 2.86, 1 at 3.15 and 2 at 3.16 Å) and 3 Sc at 2.90 Å", "Zn1": "4 Ag (1 at 2.51 and 3 at 2.76 Å), 1 Zn at 2.57 Å and 3 Sc at 2.79 Å", "Zn2": "1 Zn at 2.57 Å, 6 Ag (3 at 2.69 and 3 at 2.92 Å) and 4 Sc (1 at 2.90, 1 at 3.13 and 2 at 3.14 Å)"}, "lowest_mixture_of_other_formulas": [{"formula": "Sc2Ag4Zn3", "space_group": "Fmmm", "share_of_atoms": 0.6, "formation_energy_eV_per_atom": -0.276, "structure_is_by_analogy": true}, {"formula": "ScZn3", "space_group": "Pnma", "share_of_atoms": 0.267, "formation_energy_eV_per_atom": -0.359, "structure_is_by_analogy": true}, {"formula": "Ag", "share_of_atoms": 0.133}], "energy_above_that_mixture_meV_per_atom": 67}, "structure": {"cell": {"a": 7.933, "b": 4.588, "c": 5.285, "beta": 119.79}, "sites": [["Sc", "2a", 0, 0, 0], ["Ag", "2a", 0.212, 0, 0.6358], ["Ag", "2a", 0.4197, 0, 0.2604], ["Zn", "2a", 0.6027, 0, 0.8073], ["Zn", "2a", 0.789, 0, 0.3678]], "relaxed_in": "r²SCAN", "before_relaxation": {"source": "a calculated one from the Alexandria database", "space_group": "Cm", "cell": {"a": 8.006, "b": 4.643, "c": 5.317, "beta": 119.26}, "sites": [["Sc", "2a", 0, 0, 0], ["Ag", "2a", 0.2124, 0, 0.6354], ["Ag", "2a", 0.4168, 0, 0.2573], ["Zn", "2a", 0.6046, 0, 0.8088], ["Zn", "2a", 0.788, 0, 0.37]]}}, "notes_on_the_results": {"notes": ["The crystal's structure is within 0.1 Å of space group R3m.", "No lower state came from starting with parallel or opposed spins."]}, "run_times": {"relaxation_and_ground_state": ["The learned potential PET-MAD, first guess at the structure, which DFT may not use (5 atoms): 10 s on 4 vCPUs (AMD EPYC).", "r²SCAN single point, 6 runs (5 atoms): from 11 s (400 k-points, light settings) to 22 s (400 k-points, spin-polarised, light settings) on 4 vCPUs (AMD EPYC), summing to 96 s.", "r²SCAN single point, 4 runs (10 atoms, 200 k-points, spin-polarised, light settings): 10 to 17 s each on 16 vCPUs (AMD EPYC), summing to 52 s.", "r²SCAN relaxation, 2 runs (5 atoms): 17 s (448 k-points, 8 steps) and 30 s (1,089 k-points, 6 steps) on 16 vCPUs (AMD EPYC).", "r²SCAN single point with band energies (5 atoms, 480 k-points, bands at 639 k-points): 14 s on 16 vCPUs (AMD EPYC).", "Together these used 37 vCPU-minutes."]}}